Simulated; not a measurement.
{"formula": "C12H16Cl2CuN4O2", "space_group": "P-1", "property": "band gap", "method": {"name": "HSE06, without phonons or spin–orbit coupling", "program": "dft", "known_error": "In our tests on nine magnetic oxides of copper, HSE06's gap was always wider than the measured one, by 1.4 eV on average."}, "notes": ["Whether the gap is direct is judged in the zone of the magnetic cell, which is twice as large as the crystal's primitive cell and folds its bands.", "Excitations within a partly filled d shell can absorb light far below this gap.", "The remaining notes are on the crystal's structure and ground state.", "r²SCAN binds monovalent Cu in halides too weakly against divalent Cu and the metal, by 0.3 to 0.5 eV for each Cu atom in our tests against measurement. So it makes the real CuCl, CuBr and CuI unstable, and halides with less Cu too stable.", "r²SCAN+rVV10 can choose the wrong magnetic order, or give one to a crystal that really has none."], "values": {"band_gap_eV": 3.36, "gap_type": "direct", "least_direct_gap_eV": 3.36, "sizes_of_the_largest_moments_within_atomic_spheres_μB": {"Cu": 0.68}}, "structure": {"cell": {"a": 3.726, "b": 7.878, "c": 12.184, "alpha": 89.2, "beta": 85.2, "gamma": 86.1}, "sites": [["N", "2i", 0.0066, 0.1667, 0.8741], ["N", "2i", 0.0591, 0.6016, 0.2979], ["H", "2i", 0.0926, 0.5771, 0.8102], ["H", "2i", 0.0798, 0.6266, 0.5101], ["H", "2i", 0.1389, 1.015, 0.2315], ["H", "2i", 0.1504, 0.3671, 0.966], ["H", "2i", 0.2131, 0.8755, 0.6193], ["H", "2i", 0.3459, 0.1281, 0.4456], ["H", "2i", 0.5247, 0.7017, 0.6428], ["H", "2i", 0.4736, 0.3879, 0.5527], ["Cu", "1a", 0, 0, 0], ["C", "2i", 0.0392, 0.4447, 0.8001], ["C", "2i", 0.0717, 0.331, 0.8867], ["C", "2i", 0.0835, 0.8831, 0.2225], ["C", "2i", 0.1181, 0.7641, 0.3086], ["C", "2i", 0.3131, 0.699, 0.4856], ["C", "2i", 0.4337, 0.793, 0.581], ["O", "2i", 0.2177, 0.8237, 0.4026], ["Cl", "2i", 0.4279, 0.8233, 0.905]], "relaxed_in": "r²SCAN+rVV10", "starting_structure": "a measured one from the Crystallography Open Database"}, "ground_state": {"method": "r²SCAN+rVV10", "program": "dft", "energy_above_hull_meV_per_atom": 253, "band_gap_eV": 1.5, "magnetic_order": "antiferromagnetic"}, "run_times": {"this_property": ["HSE06 single point with band energies (74 atoms, 12 k-points, bands at 6 k-points, spin-polarised): 51 s on 32 vCPUs (AMD EPYC)."]}}